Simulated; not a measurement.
{"formula": "CsSnSeS2", "space_group": "P-1", "property": "relaxed structure and formation energy", "method": {"name": "r²SCAN+rVV10", "program": "dft"}, "notes": ["A learned potential took the relaxation's first steps, and DFT finished it. No distortion of lower symmetry was looked for, except any that an order of spins or orbitals brings, so the crystal may be unstable against one.", "The values with spin–orbit coupling rest on a further run, with no atom moved. All the others leave it out.", "The hull is built from a list of measured and predicted phases of these elements, in the same method. Most of those were relaxed by a learned potential and then loosely by DFT, which in a few left the potential's cell as it was.", "A label such as S1 counts that element's sites, in the structure's order.", "The formation energy is relative to bcc Cs, grey Sn, trigonal Se and orthorhombic S₈.", "Our list of phases has no other structure of this formula, so none was compared.", "The gap in r²SCAN+rVV10 is typically 20 to 30% too narrow, by our tests."], "structure": {"cell": {"a": 6.856, "b": 7.946, "c": 6.918, "alpha": 93.35, "beta": 109.93, "gamma": 115.31}, "sites": [["Cs", "2i", 0.233, 0.3725, 0.1738], ["Sn", "2i", 0.2276, 0.9325, 0.5187], ["Se", "2i", 0.19, 0.6153, 0.6283], ["S", "2i", 0.222, 0.2057, 0.6869], ["S", "2i", 0.3344, 0.9481, 0.2191]], "relaxed_in": "r²SCAN+rVV10", "before_relaxation": {"source": "a calculated one, made by putting other elements into a structure from the Materials Project or the Crystallography Open Database and relaxing it with the learned potential PET-OMat", "space_group": "P-1", "cell": {"a": 6.903, "b": 7.945, "c": 8.16, "alpha": 104.75, "beta": 107.34, "gamma": 112.26}, "sites": [["Cs", "2i", 0.2251, 0.3551, 0.1703], ["Sn", "2i", 0.2226, 0.9333, 0.5083], ["Se", "2i", 0.1965, 0.6367, 0.603], ["S", "2i", 0.2189, 0.2223, 0.7002], ["S", "2i", 0.3343, 0.9275, 0.2517]]}}, "values": {"formation_energy_eV_per_atom": -0.864, "energy_above_hull_meV_per_atom": 0, "cohesive_energy_eV_per_atom": 3.48, "band_gap_eV": 1.78, "gap_is_direct": false, "least_direct_gap_eV": 1.99, "density_g_per_cm3": 4.22, "volume_Å3_per_atom": 31.09, "magnetic_order": "none", "formation_energy_with_spin_orbit_eV_per_atom": -0.861, "band_gap_with_spin_orbit_eV": 1.78, "least_direct_gap_with_spin_orbit_eV": 1.98, "dimensions_of_bonding": 3, "is_polar": false, "nearest_neighbours_Å": {"Se–Se": 2.38, "Sn–S": 2.42, "Cs–S": 3.51}, "neighbours": {"Cs": "6 S at 3.51 to 4.30 Å and 4 Se (3 at 3.64 to 3.76 and 1 at 4.32 Å) [1 more S at 4.70 Å]", "Sn": "4 S (2 at 2.42, 1 at 2.58 and 1 at 2.62 Å) and 1 Se at 2.61 Å [distorted SnS₄Se trigonal bipyramid]", "Se": "1 Se at 2.38 Å, 1 Sn at 2.61 Å (Se–Se–Sn 102°) and 4 Cs (3 at 3.64 to 3.76 and 1 at 4.32 Å)", "S1": "2 Sn at 2.42 and 2.58 Å (93° apart) and 3 Cs (1 at 3.51, 1 at 3.55 and 1 at 3.87 Å)", "S2": "2 Sn at 2.42 and 2.62 Å (89° apart) and 3 Cs (1 at 3.54, 1 at 3.73 and 1 at 4.30 Å)"}, "shortest_distances_of_other_pairs_Å": {"Sn–Sn": 3.53}, "lowest_mixture_of_other_formulas": [{"formula": "CsSnS3", "space_group": "P-1", "share_of_atoms": 0.5, "formation_energy_eV_per_atom": -0.875, "structure_is_from": "the Materials Project"}, {"formula": "CsSnSe2S", "space_group": "P-1", "share_of_atoms": 0.5, "formation_energy_eV_per_atom": -0.849, "structure_is_from": "OQMD"}], "energy_above_that_mixture_meV_per_atom": -2}, "notes_on_the_results": {"notes": ["Through its 1 Se and 4 S, Sn shares edges with 2 Sn. That count leaves out Cs.", "No moments survive from a start with parallel spins.", "The band gap is indirect, from the zone-boundary point k = (0.5, 0, −0.5) to the zone-boundary point k = (0, 0, 0.5). The least direct gap lies at the zone-boundary point k = (0, 0, 0.5). Here k is in the reciprocal axes of the conventional cell."], "on_the_method": {"known_error": "On compounds with a large volume per atom in our tests, it missed measured formation enthalpies by 0.06 eV per atom and volumes by 1.7% on average. Its competing phases and elements may have used any of our builds. Put on one zero, their energies agreed within 0.13 meV per atom in nine of ten, but about one magnetic run in fifty ended in another state."}}, "run_times": {"relaxation_and_ground_state": ["The learned potential PET-MAD, first guess at the structure, which DFT may not use (10 atoms): 14 s on 4 vCPUs (AMD EPYC).", "r²SCAN+rVV10 single point, 2 runs (10 atoms): 6 s (144 k-points) and 7 s (36 k-points, spin-polarised) on 16 vCPUs (AMD EPYC).", "r²SCAN+rVV10 single point (10 atoms, 3×3×3 k-mesh): 10 s on 4 vCPUs (Intel Xeon).", "r²SCAN+rVV10 relaxation, 2 runs (10 atoms, 36 k-points): 5 s (2 steps) and 13 s (11 steps) on 16 vCPUs (AMD EPYC).", "r²SCAN+rVV10 single point with band energies, 2 runs (10 atoms, 36 k-points): 6 s (bands at 61 k-points) and 7 s (bands at 126 k-points) on 16 vCPUs (AMD EPYC).", "r²SCAN+rVV10 single point with band energies (10 atoms, 36 k-points, bands at 15 k-points): 15 s on 4 vCPUs (Intel Xeon).", "r²SCAN+rVV10+SOC single point with band energies (10 atoms, 3×3×3 k-mesh, bands at 13 k-points): 13 s on 16 vCPUs (AMD EPYC).", "Together these used 18 vCPU-minutes."]}}